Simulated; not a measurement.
{"molecule": "NtBu", "what": "The cross section and rate for the ionisation of tert-butylnitrene by electrons, with its polarisability, in the gas", "formula": "C4H9N", "smiles": "CC(C)(C)[N]", "about": "Each species is calculated as one molecule in vacuum, in its lowest form found. Molecules are chosen to fill series, and some have never been made.", "method": {"structure": "The lowest form found of the neutral, a triplet, from starts that the learned potential OrbMol-v2 proposed. It was relaxed in ωB97X-D3(BJ), in PySCF.", "cross_section": "The binary-encounter-Bethe (BEB) model of Kim and Rudd (Phys. Rev. A 50, 3954), a formula with no fitted constant, on the binding and kinetic energies of Hartree–Fock orbitals from PySCF 2.15.1. Those are in def2-TZVP. The level with the largest share (86%) of the orbital that ωB97X-D3(BJ)'s ion lacks is moved to ωB97M-V's vertical ionisation energy, as is any that lies above that, and the others keep Hartree–Fock's energies, which are often too deep. The rates depend strongly on those levels, so they're rougher than the peak. It's the total over all the ions that a collision gives, but leaves out excitation followed by autoionisation. Orbitals of like energies are listed together.", "on_G₀W₀'s_levels": "The same sum, on ωB97X-D3(BJ)'s orbitals in that basis, with their binding energies from PySCF's G₀W₀ (density-fitted, by analytic continuation), and with no level moved. Each estimates a band of the photoelectron spectrum, without spin–orbit coupling, though beyond about 20 eV a real band often breaks up into satellites. Levels that DFT puts deeper than 40 eV only keep DFT's energies, and are marked so. A level's make-up is Löwdin's, in the free atoms' orbitals. Each spin has levels of its own, which only roughly stand for the ion's multiplets.", "dipole_and_polarisability": "ωB97M-V without its VV10 term, in PySCF, with all electrons in x2c-TZVPPall and diffuse functions. The polarisability is the electronic part alone, from the dipole in small static fields."}, "checks_against_measurements": ["On 13 measured peak cross sections of main-group molecules (etchants, CO2 and halides of Si, Ga, Ge and Sn), BEB on Hartree–Fock's levels is off by a mean of 1.54 Å² (20.6%), and it misses the limits that were set beforehand (20% in values, 50% in their differences, and 85% of those with the right sign). Its mean signed error is -9.8%, and its largest is 3.71 Å². Its differences between related molecules are 38% off, and 10 of the 11 that are clearly not zero have the right sign. On those 13, BEB on G₀W₀'s levels is off by 22.7%, and misses the limits too. On 7 more (alcohols, oxides of nitrogen and C2H2), which are too few to judge, the two are off by 12.5% and 20.6%, or 16.1% and 19.5% with a rough value for SiMe4.", "The rates, and the cross sections away from the peak, aren't checked.", "On 240 measured photoelectron bands up to 20 eV, of 50 small closed-shell molecules with no metal (matched in order), G₀W₀ is off by a mean of 0.24 eV (1.6%) and at most 1.0 eV, which passes the limit of 3% that was set beforehand. On 58 measured first bands of closed shells, many with heavy atoms, G₀W₀ is off by a mean of 0.15 eV (1.3%) and at most 0.5 eV, which passes the limit of 3% that was set beforehand. Radicals' aren't checked.", "On 16 measured polarisabilities (of hydrides, halides, three metallocenes and OsO4), ωB97M-V is off by a mean of 0.31 Å³ (3.6%), which passes the limit of 6% that was set beforehand, as do its trends. It had no case like this one, so this counts as unchecked."], "vertical_ionisation_energy_eV": {"ωB97M-V": 10.02, "PBE0-D3(BJ)": 10.05, "r²SCAN-D4": 9.96, "B2GP-PLYP-D3(BJ)": 10.14, "CCSD(T)": 10.11}, "Hartree–Fock_orbitals_[binding_eV,kinetic_eV,electrons]": [[12.0, 44.9, 2, "moved to the ionisation energy"], [12.2, 42.8, 1], [13.1, 33.8, 2], [13.4, 41.5, 1], [14.0, 34.4, 2], [14.2, 28.4, 2], [14.9, 26.8, 2], [15.4, 28.8, 2], [15.8, 32.7, 1], [16.5, 26.1, 2], [16.7, 30.1, 1], [17.2, 31.3, 2], [18.9, 37.5, 1], [19.9, 39.6, 1], [24.7, 43.8, 1], [25.6, 34.7, 4], [27.9, 43.4, 1], [30.9, 38.4, 1], [33.5, 50.3, 1], [305.7, 435.9, 8], [423.8, 602.2, 2]], "BEB_cross_section_Å²": {"12 eV": 0.214, "15 eV": 0.903, "20 eV": 3.38, "30 eV": 7.38, "50 eV": 11.0, "70 eV": 11.8, "100 eV": 11.7, "200 eV": 9.39, "500 eV": 5.55, "1000 eV": 3.37}, "its_peak": {"eV": 78, "Å²": 11.9}, "BEB_rate_coefficient_for_Maxwellian_electrons_m³_per_s": {"kT = 2 eV": {"value": 1.6e-16, "with_the_methods'_highest_and_lowest_ionisation_energies": [1.5e-16, 1.6e-16]}, "kT = 3 eV": {"value": 1.5e-15, "with_the_methods'_highest_and_lowest_ionisation_energies": [1.5e-15, 1.5e-15]}, "kT = 5 eV": {"value": 1.2e-14, "with_the_methods'_highest_and_lowest_ionisation_energies": [1.2e-14, 1.2e-14]}, "kT = 10 eV": {"value": 7.2e-14, "with_the_methods'_highest_and_lowest_ionisation_energies": [7.1e-14, 7.2e-14]}}, "on_G₀W₀'s_levels": {"G₀W₀_levels_[binding_eV,kinetic_eV,electrons,make-up]": [[10.5, 50.0, 2, "70% N 2p, 23% C 2p"], [11.4, 44.4, 1, "53% N 2p, 28% C 2p"], [12.4, 34.2, 2, "71% C 2p, 25% H 1s"], [12.4, 43.8, 1, "47% N 2p, 34% C 2p"], [13.0, 34.2, 2, "58% C 2p, 29% H 1s"], [13.6, 29.2, 2, "57% C 2p, 41% H 1s"], [14.3, 27.7, 4, "58% C 2p, 34% H 1s"], [15.0, 33.5, 1, "42% C 2p, 27% H 1s"], [15.5, 26.9, 2, "68% C 2p, 26% H 1s"], [15.8, 29.7, 3, "57% C 2p, 23% H 1s"], [17.4, 37.9, 1, "47% C 2p, 22% H 1s"], [18.0, 39.9, 1, "37% C 2p, 24% H 1s"], [22.5, 45.4, 1, "32% N 2s, 28% C 2p"], [22.8, 35.6, 4, "48% C 2s, 32% H 1s"], [24.0, 46.1, 1, "32% C 2s, 28% N 2s"], [27.0, 40.3, 1, "54% C 2s"], [28.1, 46.6, 1, "39% C 2s, 35% N 2s"], [279.9, 435.5, 8, "99% C 1s", "DFT's"], [392.7, 601.5, 2, "100% N 1s", "DFT's"]], "BEB_cross_section_Å²": {"12 eV": 0.158, "15 eV": 1.13, "20 eV": 4.05, "30 eV": 8.46, "50 eV": 12.2, "70 eV": 13.1, "100 eV": 12.8, "200 eV": 10.2, "500 eV": 5.99, "1000 eV": 3.63}, "its_peak": {"eV": 76, "Å²": 13.1}, "BEB_rate_coefficient_for_Maxwellian_electrons_m³_per_s": {"kT = 2 eV": 1.7e-16, "kT = 3 eV": 1.8e-15, "kT = 5 eV": 1.4e-14, "kT = 10 eV": 8.2e-14}, "agreement": "Its first level, at 10.49 eV, is 5% above ωB97M-V's vertical ionisation energy. Its peak is 10% above that on Hartree–Fock's levels, and its rate at kT = 3 eV is 16% above theirs."}, "in_ωB97M-V": {"dipole_moment_D": 2.2, "mean_polarisability_Å³": 8.74}, "atoms_in_ωB97X-D3(BJ)_Å": "C 0.000 0.000 0.000; C 1.498 0.362 0.026; C 2.353 -0.882 0.334; C 1.770 1.478 1.054; N 1.864 0.848 -1.271; H -0.313 -0.378 0.987; H -0.199 -0.779 -0.751; H -0.610 0.883 -0.244; H 3.424 -0.629 0.328; H 2.178 -1.670 -0.413; H 2.094 -1.280 1.329; H 1.178 2.376 0.820; H 1.497 1.133 2.064; H 2.835 1.755 1.055", "run_times": ["ωB97X-D3(BJ) relaxations of a neutral species, with its vibrations, and its single points in four functionals and with spin–orbit coupling, and its ions at that structure, its Hartree–Fock orbitals and its dipole in small fields, in PySCF (14 atoms): 732 s on 4 vCPUs (AMD EPYC).", "ωB97X-D3(BJ) single points of a neutral and its cation, with the neutral's Hartree–Fock orbitals and G0W0 levels, in PySCF (14 atoms): 55 s on 4 vCPUs (AMD EPYC)."]}